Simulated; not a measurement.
{"formula": "FeF2", "space_group": "P4_2/mnm", "property": "the elastic constants, and the bulk, shear and Young's moduli", "method": {"name": "small strains, starting from the crystal as relaxed in revPBE", "program": "our DFT code", "run_in": "revPBE", "as_run": ["Our DFT code strained the relaxed crystal, in revPBE."], "in_general": "The cell is strained slightly along each independent direction, its atoms are relaxed, and the elastic constants are read from the stresses, in the ground state's own method and magnetic order. The moduli are Hill's means for a dense polycrystal at 0 K. They say how a perfect crystal gives at first, and nothing of when it yields or breaks. Our DFT code, VASP or ABINIT gives the forces and stresses, and our own scripts fit the constants to them. Outside our DFT code they also relax the atoms, and they correct VASP's stress for its cutoff."}, "notes": ["Our DFT code strained the relaxed crystal, in revPBE."], "values": {"bulk_modulus_in_GPa": 84, "shear_modulus_in_GPa": 30, "Young's_modulus_in_GPa": 81}, "structure": {"cell": {"a": 4.796, "c": 3.39}, "sites": [["Fe", "2a", 0, 0, 0], ["F", "4f", 0.2969, 0.2969, 0]], "relaxed_in": "revPBE", "starting_structure": "a measured one from the Crystallography Open Database"}, "notes_on_the_results": {"notes": ["Elastic constants in GPa (atoms relaxed under strains of about 1%, x along a and y in the plane of a and b): C₁₁ = 104, C₁₂ = 73.2, C₁₃ = 68.6, C₃₃ = 130, C₄₄ = 30.1, C₆₆ = 62.3.", "A polycrystal, by Hill's mean: bulk modulus 84.0 GPa, shear modulus 30.0 GPa, Young's modulus 80.5 GPa, Poisson's ratio 0.34."]}, "run_times": {"this_calculation": ["Our DFT code, revPBE relaxation in a fixed cell for the elastic constants, 5 runs (6 atoms, 648 k-points, spin-polarised): from 5 s (1 step) to 21 s (3 steps) on 16 vCPUs (AMD EPYC), summing to 60 s."]}}